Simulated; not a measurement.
{"formula": "Pd6Pt3Sn", "space_group": "P2_1/m", "property": "vacancy", "of": {"defect": "Pt vacancy", "site": ["Pt", "2e", 0.9508, 0.25, 0.5966], "ends_as": "Sn on Pt's site beside a vacancy of Sn", "charge": 0}, "method": {"name": "r²SCAN supercell, relaxed in a fixed cell", "program": "dft", "known_error": "In 25 pure metals the vacancy's energy was 0.3 eV from the measured one on average and up to 1.1 eV off; no alloy or metallic compound was checked, and of magnetic compounds only two oxides, whose O vacancies were 0.3 and 0.9 eV too high."}, "notes": ["It is in a supercell of 60 atoms that repeats every 9.6 Å.", "In the compound the chemical potential of Pt is at most its element's, and wherever it is lower, the vacancy costs less by as much.", "An element's sites are numbered in the order in which the structure lists them.", "The values leave out spin–orbit coupling."], "values": {"formation_energy_with_its_atom_put_in_its_element_eV": 0.13, "the_same_with_no_atom_moved_eV": 1.24, "element_as": "fcc Pt (space group Fm-3m)", "change_of_net_moment_muB": 0.0}, "structure": {"cell": {"a": 8.763, "b": 3.969, "c": 8.907, "beta": 91.41}, "sites": [["Pd", "2e", 0.1386, 0.25, 0.1886], ["Pd", "2e", 0.2509, 0.25, 0.4926], ["Pd", "2e", 0.3596, 0.25, 0.7955], ["Pd", "2e", 0.6546, 0.25, 0.7048], ["Pd", "2e", 0.7575, 0.25, 0.0026], ["Pd", "2e", 0.8412, 0.25, 0.3091], ["Pt", "2e", 0.4493, 0.25, 0.0982], ["Pt", "2e", 0.5452, 0.25, 0.4029], ["Pt", "2e", 0.9508, 0.25, 0.5966], ["Sn", "2e", 0.0669, 0.25, 0.8757]], "relaxed_in": "r²SCAN", "starting_structure": "a calculated one from the Alexandria database"}, "ground_state": {"method": "r²SCAN", "program": "dft", "energy_above_hull_meV_per_atom": 47, "magnetic_order": "none"}, "notes_on_the_results": {"notes": ["Of the sites that DFT relaxed, the cheapest is Pt3.", "Relaxing moves the nearest atoms: 1 Sn by 2.53 Å inwards; 9 Pd by 0.02 Å inwards on average; 2 Pt by 0.01 Å outwards. One Sn atom moves into the empty site and leaves its own, so the defect is an antisite beside a vacancy of Sn. The distances that shorten by 0.4 Å or more, to under 3.6 Å, are 2 Pd–Sn from 3.85 to 2.82 Å, 2 Pd–Sn from 4.69 to 2.80 Å, 1 Pd–Sn from 5.37 to 2.83 Å and 2 Pt–Sn from 4.65 to 2.87 Å.", "A learned potential (PET-OMat) gave DFT its first guess. It also pushed the atoms around this vacancy to look for other minima, and the lowest that it reached in that way led DFT to the form that counts. Such a search can miss a still lower one. Also relaxed: Pt3 from its first guess, 0.89 eV higher (its largest move is Sn's 0.28 Å). That comparison is only on the relaxation's coarser k-points. Further sites were relaxed only with that potential, which can't rule out Pt2 and Pt1."]}, "run_times": {"this_property": ["The learned potential PET-OMat, relaxations of a supercell with a vacancy (59 atoms, 3 defect positions): 38 s on 16 vCPUs (AMD EPYC).", "r²SCAN relaxation in a fixed cell, 3 runs (3×3×3 k-mesh, 4 steps): from 84 s (59 atoms) to 3.8 min (60 atoms) on 16 vCPUs, summing to 8.0 min.", "r²SCAN single point, 7 runs: from 1.8 min (59 atoms, 3×3×3 k-mesh) to 7.5 min (59 atoms, 180 k-points) on 16 vCPUs (Intel Xeon), summing to 37 min.", "r²SCAN single point (20 atoms, 81 k-points): 75 s on 4 vCPUs (Intel Xeon).", "Together these used 12 vCPU-hours.", "Its runs, timed or not, include those on the perfect crystal, but not any shared ones behind its element's energy."]}}